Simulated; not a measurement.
{"formula": "CaFe3(CO3)4", "space_group": "R3", "property": "band gap and magnetic moments under pressure", "method": {"name": "r²SCAN+U (U = 2.5 eV on Fe), from cells of slightly less and more volume with the shape and atoms relaxed, at 0 K", "program": "dft", "known_error": "In our tests of r²SCAN on nine mostly stiff crystals without moments, the gap's dE/d ln V was on average 1.0 eV from the measured one and its dE/dP 7 meV per GPa, though a soft crystal's error per GPa can be many times that, and those tests say nothing of a magnet's slopes."}, "notes": ["The remaining notes are on the crystal's structure and ground state.", "In our tests on oxides, the gap in r²SCAN with a U missed measured ones by 0.5 eV on average, and was about as often too wide as too narrow.", "r²SCAN+U can choose the wrong magnetic order, or give one to a crystal that really has none.", "With a U, an order of the d orbitals can distort a crystal far more than it really does."], "caution": "Some of these results are doubtful; see the notes after them.", "values": {"gap_slope_with_pressure_meV_per_GPa": null, "gap_slope_with_log_volume_eV": null, "least_direct_gap_slope_with_log_volume_eV": null, "log_moment_slope_with_log_volume": null, "hydrostatic_bulk_modulus_GPa": null}, "structure": {"cell": {"a": 9.598, "c": 7.982}, "sites": [["Ca", "3a", 0, 0, 0], ["Fe", "9b", 0.0066, 0.5422, 0.0175], ["C", "3a", 0, 0, 0.519], ["C", "9b", 0.1264, 0.3337, 0.8533], ["O", "9b", 0.0151, 0.6, 0.5403], ["O", "9b", 0.1288, 0.4531, 0.4991], ["O", "9b", 0.1346, 0.1331, 0.5192], ["O", "9b", 0.1405, 0.4733, 0.8568]], "relaxed_in": "r²SCAN+U (U = 2.5 eV on Fe)", "starting_structure": "a calculated one from the Alexandria database"}, "ground_state": {"method": "r²SCAN+U", "program": "dft", "energy_above_hull_meV_per_atom": 18, "band_gap_eV": 3.15, "magnetic_order": "antiferromagnetic"}, "notes_on_the_results": {"notes": ["Under pressure the cell has a strain that costs next to nothing, so no slope is given.", "Its elastic constants didn't settle whether the structure is mechanically stable, and these results are for it with its symmetry kept.", "The remaining notes are on the crystal's structure and ground state.", "The crystal's relaxation began in space group R32 with 20 atoms in the primitive cell, and didn't keep that symmetry."]}, "run_times": {"this_property": ["r²SCAN+U relaxation in a fixed cell, 7 runs (40 atoms, 100 k-points, spin-polarised): from 4.3 min (3 steps) to 14 min (10 steps) on 16 vCPUs (AMD EPYC), summing to 76 min."]}}